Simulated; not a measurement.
{"formula": "TiMn2", "space_group": "P6_3/mmc", "property": "magnetic order and moments", "units": {"net spin moment": "μB per formula unit", "spin moment of Ti": "μB", "spin moment of Mn": "μB"}, "notes": ["An atom's calculated moment is the spin within a sphere whose radius is about 0.4 of its shortest bond. That isn't what is measured: in an ionic crystal it leaves out part of the ion's spin, a tenth in one test. So no difference from a measured moment is worked out.", "The measured volume is a single paper's, mostly at room temperature, and other papers' can differ from it by 1 or 2%.", "A ground state's magnetic order is among collinear orders.", "A ground state's net spin moment is of the spins alone.", "A ground state's spin moment of Ti is of the spin within an atomic sphere.", "A ground state's spin moment of Mn is of the spin within an atomic sphere.", "A hybrid's magnetic order is among a few collinear orders from r²SCAN's search.", "The starting structure is a measured one from the Crystallography Open Database, with 12 atoms in the primitive cell.", "Each ground state has the lowest of a few collinear magnetic orders, which needn't be the real crystal's.", "A method without structure_from relaxed the crystal itself. Its time sums all of its runs on this crystal, with any search of magnetic orders. A method with structure_from starts from that ground state, whose runs its time leaves out, and so does one with relaxed_again_from, which then relaxes the crystal by its own method. Runs on elements and free atoms, which many crystals share, are mostly left out too. Machines differ, so like runs' times can differ severalfold. K-points are counted before symmetry."], "calculated": {"the local density approximation": [{"method": "LDA", "program": "our DFT code", "values": {"magnetic order": "none", "net spin moment": 0.0, "spin moment of Ti": 0.0, "spin moment of Mn": 0.0}, "volume_above_measured_percent": -11.6, "vCPU_hours": 1.7, "longest_run": "Our DFT code, LDA single point (24 atoms, 160 k-points, spin-polarised, light settings): 1.7 min on 16 vCPUs (Intel Xeon)"}], "GGAs": [{"method": "AM05", "program": "VASP 6.6.1", "values": {"magnetic order": "none", "net spin moment": 0.0, "spin moment of Ti": 0.0, "spin moment of Mn": 0.0}, "volume_above_measured_percent": -9.2}, {"method": "BLYP", "program": "our DFT code", "qualified_as": {"magnetic order": "undecided"}, "values": {"magnetic order": "ferromagnetic", "net spin moment": 0.51, "spin moment of Ti": 0.06, "spin moment of Mn": 0.56}, "volume_above_measured_percent": -2.7, "vCPU_hours": 12, "longest_run": "Our DFT code, BLYP single point (12 atoms, 320 k-points, spin-polarised, light settings): 9.7 min on 16 vCPUs (Intel Xeon)"}, {"method": "PBE", "program": "VASP 6.6.1", "qualified_as": {"magnetic order": "undecided"}, "values": {"magnetic order": "none", "net spin moment": 0.0, "spin moment of Ti": 0.0, "spin moment of Mn": 0.0}, "volume_above_measured_percent": -5.6}, {"method": "PBE", "program": "our DFT code", "qualified_as": {"magnetic order": "undecided"}, "values": {"magnetic order": "none", "net spin moment": 0.0, "spin moment of Ti": 0.0, "spin moment of Mn": 0.0}, "volume_above_measured_percent": -5.7, "vCPU_hours": 3.8, "longest_run": "Our DFT code, PBE single point (24 atoms, 192 k-points, spin-polarised, light settings): 3.5 min on 4 vCPUs (Intel Xeon)"}, {"method": "PBEsol", "program": "our DFT code", "values": {"magnetic order": "none", "net spin moment": 0.0, "spin moment of Ti": 0.0, "spin moment of Mn": 0.0}, "volume_above_measured_percent": -9.0, "vCPU_hours": 3.7, "longest_run": "Our DFT code, PBEsol relaxation (24 atoms, 128 k-points, spin-polarised, 9 steps): 1.7 min on 16 vCPUs (Intel Xeon)"}, {"method": "PBEsol", "program": "VASP 6.6.1", "values": {"magnetic order": "none", "net spin moment": 0.0, "spin moment of Ti": 0.0, "spin moment of Mn": 0.0}, "volume_above_measured_percent": -9.0}, {"method": "revPBE", "program": "our DFT code", "qualified_as": {"magnetic order": "undecided"}, "values": {"magnetic order": "ferromagnetic", "net spin moment": 0.76, "spin moment of Ti": 0.11, "spin moment of Mn": 0.8}, "volume_above_measured_percent": -3.8, "vCPU_hours": 42, "longest_run": "Our DFT code, revPBE relaxation (24 atoms, 128 k-points, spin-polarised, 10 steps): 42 min on 32 vCPUs (Intel Xeon)"}, {"method": "RPBE", "program": "our DFT code", "qualified_as": {"magnetic order": "undecided"}, "values": {"magnetic order": "ferromagnetic", "net spin moment": 0.88, "spin moment of Ti": 0.13, "spin moment of Mn": 0.91}, "volume_above_measured_percent": -3.1, "vCPU_hours": 30, "longest_run": "Our DFT code, RPBE relaxation (24 atoms, 128 k-points, spin-polarised, 11 steps): 23 min on 32 vCPUs (AMD EPYC)"}], "GGAs with dispersion forces": [{"method": "BEEF-vdW", "program": "VASP 6.6.1", "values": {"magnetic order": "ferromagnetic", "net spin moment": 0.99, "spin moment of Ti": 0.14, "spin moment of Mn": 0.98}, "volume_above_measured_percent": -4.8}, {"method": "optB86b-vdW", "program": "VASP 6.6.1", "values": {"magnetic order": "none", "net spin moment": 0.0, "spin moment of Ti": 0.0, "spin moment of Mn": 0.0}, "volume_above_measured_percent": -7.8}, {"method": "optB88-vdW", "program": "VASP 6.6.1", "values": {"magnetic order": "none", "net spin moment": 0.0, "spin moment of Ti": 0.0, "spin moment of Mn": 0.0}, "volume_above_measured_percent": -6.6}, {"method": "PBE+D3", "program": "our DFT code", "values": {"magnetic order": "none", "net spin moment": 0.0, "spin moment of Ti": 0.0, "spin moment of Mn": 0.0}, "volume_above_measured_percent": -8.3, "vCPU_hours": 4.4, "longest_run": "Our DFT code, PBE+D3 single point (24 atoms, 160 k-points, spin-polarised, light settings): 4.3 min on 16 vCPUs (Intel Xeon)"}, {"method": "rev-vdW-DF2", "program": "VASP 6.6.1", "values": {"magnetic order": "none", "net spin moment": 0.0, "spin moment of Ti": 0.0, "spin moment of Mn": 0.0}, "volume_above_measured_percent": -7.6}, {"method": "revPBE+D3", "program": "our DFT code", "values": {"magnetic order": "none", "net spin moment": 0.0, "spin moment of Ti": 0.0, "spin moment of Mn": 0.0}, "volume_above_measured_percent": -9.2, "vCPU_hours": 4.3, "longest_run": "Our DFT code, revPBE+D3 single point (12 atoms, 245 k-points, spin-polarised, light settings): 3.6 min on 4 vCPUs (Intel Xeon)"}, {"method": "rVV10", "program": "VASP 6.6.1", "values": {"magnetic order": "none", "net spin moment": 0.0, "spin moment of Ti": 0.0, "spin moment of Mn": 0.0}, "volume_above_measured_percent": -4.6}, {"method": "vdW-DF-cx", "program": "VASP 6.6.1", "values": {"magnetic order": "none", "net spin moment": 0.0, "spin moment of Ti": 0.0, "spin moment of Mn": 0.0}, "volume_above_measured_percent": -8.7}, {"method": "vdW-DF2", "program": "VASP 6.6.1", "qualified_as": {"magnetic order": "undecided"}, "values": {"magnetic order": "ferromagnetic", "net spin moment": 0.58, "spin moment of Ti": 0.07, "spin moment of Mn": 0.6}, "volume_above_measured_percent": -0.8}, {"method": "vdW-DF3-opt2", "program": "VASP 6.6.1", "values": {"magnetic order": "none", "net spin moment": 0.0, "spin moment of Ti": 0.0, "spin moment of Mn": 0.0}, "volume_above_measured_percent": -7.9}], "meta-GGAs": [{"method": "LAK", "program": "VASP 6.6.1", "qualified_as": {"magnetic order": "its energy against the other sort of order wasn't established", "net spin moment": "in its own antiferromagnetic order"}, "caution": "Some of these results are doubtful; see the notes after them.", "values": {"magnetic order": "antiferromagnetic", "net spin moment": 0.0, "spin moment of Ti": 0.63, "spin moment of Mn": 3.47}, "volume_above_measured_percent": 17.0, "notes_on_the_results": {"notes": ["By our own fit to the orders' energies, the couplings compete. So a non-collinear order, which this search leaves out, may be lower."]}}, {"method": "MS2", "program": "VASP 6.6.1", "qualified_as": {"magnetic order": "undecided"}, "notes": ["In our tests on magnetic metals, MS2's runs in VASP on one structure settled in states up to 0.17 eV per atom apart."], "caution": "Some of these results are doubtful; see the notes after them.", "values": {"magnetic order": "ferrimagnetic", "net spin moment": 0.35, "spin moment of Ti": 0.1, "spin moment of Mn": 1.47}, "volume_above_measured_percent": -4.3, "notes_on_the_results": {"notes": ["The order that is lowest in the list has no final run to set against this one, so the pattern of the opposed spins is in doubt."]}}, {"method": "r²SCAN", "program": "our DFT code", "qualified_as": {"magnetic order": "its energy against the other sort of order wasn't established", "net spin moment": "in its own antiferromagnetic order"}, "notes": ["In our tests r²SCAN made most magnetic metals' net moments too large, a few by over half. A weak moment can be several times too large, and even a large one may not be real."], "values": {"magnetic order": "antiferromagnetic", "net spin moment": 0.0, "spin moment of Ti": 0.49, "spin moment of Mn": 2.85}, "volume_above_measured_percent": 6.0, "vCPU_hours": 17, "longest_run": "Our DFT code, r²SCAN single point (24 atoms, 160 k-points, spin-polarised, light settings): 25 min on 16 vCPUs (Intel Xeon)"}, {"method": "r²SCAN", "program": "VASP 6.6.1", "qualified_as": {"magnetic order": "its energy against the other sort of order wasn't established", "net spin moment": "in its own antiferromagnetic order"}, "notes": ["In our tests r²SCAN made most magnetic metals' net moments too large, a few by over half. A weak moment can be several times too large, and even a large one may not be real."], "values": {"magnetic order": "antiferromagnetic", "net spin moment": 0.0, "spin moment of Ti": 0.49, "spin moment of Mn": 2.88}, "volume_above_measured_percent": 6.4}, {"method": "r²SCAN+D3", "program": "our DFT code", "qualified_as": {"magnetic order": "its energy against the other sort of order wasn't established", "net spin moment": "in its own antiferromagnetic order"}, "notes": ["In our tests, without D3, r²SCAN made most magnetic metals' net moments too large, a few by over half. A weak moment can be several times too large, and even a large one may not be real."], "values": {"magnetic order": "antiferromagnetic", "net spin moment": 0.0, "spin moment of Ti": 0.45, "spin moment of Mn": 2.72}, "volume_above_measured_percent": 3.3, "vCPU_hours": 14, "longest_run": "Our DFT code, r²SCAN+D3 single point (24 atoms, 160 k-points, spin-polarised, light settings): 11 min on 16 vCPUs (Intel Xeon)"}, {"method": "r²SCAN+D4", "program": "our DFT code", "qualified_as": {"magnetic order": "its energy against the other sort of order wasn't established", "net spin moment": "in its own antiferromagnetic order"}, "notes": ["In our tests, without D4, r²SCAN made most magnetic metals' net moments too large, a few by over half. A weak moment can be several times too large, and even a large one may not be real."], "values": {"magnetic order": "antiferromagnetic", "net spin moment": 0.0, "spin moment of Ti": 0.47, "spin moment of Mn": 2.8}, "volume_above_measured_percent": 4.8, "vCPU_hours": 18, "longest_run": "Our DFT code, r²SCAN+D4 single point (24 atoms, 160 k-points, spin-polarised, light settings): 27 min on 16 vCPUs (Intel Xeon)"}, {"method": "r²SCAN+rVV10", "program": "our DFT code", "qualified_as": {"magnetic order": "its energy against the other sort of order wasn't established", "net spin moment": "in its own antiferromagnetic order"}, "notes": ["In our tests, without rVV10, r²SCAN made most magnetic metals' net moments too large, a few by over half. A weak moment can be several times too large, and even a large one may not be real."], "values": {"magnetic order": "antiferromagnetic", "net spin moment": 0.0, "spin moment of Ti": 0.46, "spin moment of Mn": 2.76}, "volume_above_measured_percent": 4.2, "vCPU_hours": 19, "longest_run": "Our DFT code, r²SCAN+rVV10 single point (24 atoms, 160 k-points, spin-polarised, light settings): 28 min on 16 vCPUs (Intel Xeon)"}, {"method": "SCAN", "program": "VASP 6.6.1", "qualified_as": {"magnetic order": "its energy against the other sort of order wasn't established", "net spin moment": "in its own antiferromagnetic order"}, "values": {"magnetic order": "antiferromagnetic", "net spin moment": 0.0, "spin moment of Ti": 0.43, "spin moment of Mn": 2.6}, "volume_above_measured_percent": 2.4}], "hybrid functionals": [{"method": "B3LYP", "program": "our DFT code", "qualified_as": {"magnetic order": "its energy against the other sort of order wasn't established", "net spin moment": "in its own antiferromagnetic order"}, "values": {"magnetic order": "antiferromagnetic", "net spin moment": 0.0, "spin moment of Ti": 0.76, "spin moment of Mn": 3.67}, "volume_above_measured_percent": 19.3, "vCPU_hours": 72, "longest_run": "Our DFT code, B3LYP relaxation (24 atoms, 54 k-points, spin-polarised, 6 steps): 44 min on 32 vCPUs (AMD EPYC)"}, {"method": "HSE06", "program": "our DFT code", "qualified_as": {"magnetic order": "its energy against the other sort of order wasn't established"}, "values": {"magnetic order": "ferrimagnetic", "net spin moment": 0.08, "spin moment of Ti": 1.09, "spin moment of Mn": 4.0}, "volume_above_measured_percent": 25.1, "vCPU_hours": 128, "longest_run": "Our DFT code, HSE06 relaxation (24 atoms, 54 k-points, spin-polarised, 12 steps): 2.7 h on 32 vCPUs (Intel Xeon)", "notes_on_the_results": {"notes": ["Its relaxed structure has space group Cmcm, to within 0.1 Å."]}}, {"method": "HSE06+D3", "program": "our DFT code", "qualified_as": {"magnetic order": "its energy against the other sort of order wasn't established", "net spin moment": "in its own antiferromagnetic order"}, "values": {"magnetic order": "antiferromagnetic", "net spin moment": 0.0, "spin moment of Ti": 0.95, "spin moment of Mn": 3.83}, "volume_above_measured_percent": 17.3, "vCPU_hours": 51, "longest_run": "Our DFT code, HSE06+D3 relaxation (24 atoms, 54 k-points, spin-polarised, 8 steps): 34 min on 32 vCPUs (AMD EPYC)"}, {"method": "HSEsol", "program": "our DFT code", "qualified_as": {"magnetic order": "its energy against the other sort of order wasn't established", "net spin moment": "in its own antiferromagnetic order"}, "values": {"magnetic order": "antiferromagnetic", "net spin moment": 0.0, "spin moment of Ti": 0.94, "spin moment of Mn": 3.84}, "volume_above_measured_percent": 18.7, "vCPU_hours": 68, "longest_run": "Our DFT code, HSEsol relaxation (24 atoms, 54 k-points, spin-polarised, 9 steps): 56 min on 32 vCPUs (AMD EPYC)"}, {"method": "PBE0", "program": "our DFT code", "qualified_as": {"magnetic order": "its energy against the other sort of order wasn't established"}, "values": {"magnetic order": "ferrimagnetic", "net spin moment": 0.04, "spin moment of Ti": 1.04, "spin moment of Mn": 3.98}, "volume_above_measured_percent": 24.5, "vCPU_hours": 111, "longest_run": "Our DFT code, PBE0 relaxation (24 atoms, 54 k-points, spin-polarised, 12 steps): 1.7 h on 32 vCPUs (AMD EPYC)", "notes_on_the_results": {"notes": ["Its relaxed structure has space group Cmcm, to within 0.1 Å."]}}, {"method": "r²SCAN0", "program": "our DFT code", "qualified_as": {"magnetic order": "its energy against the other sort of order wasn't established", "net spin moment": "in its own antiferromagnetic order"}, "values": {"magnetic order": "antiferromagnetic", "net spin moment": 0.0, "spin moment of Ti": 1.29, "spin moment of Mn": 4.27}, "volume_above_measured_percent": 32.8, "vCPU_hours": 121, "longest_run": "Our DFT code, r²SCAN0 relaxation (24 atoms, 54 k-points, spin-polarised, 10 steps): 95 min on 32 vCPUs (AMD EPYC)"}, {"method": "r²SCANh", "program": "our DFT code", "qualified_as": {"magnetic order": "its energy against the other sort of order wasn't established", "net spin moment": "in its own antiferromagnetic order"}, "values": {"magnetic order": "antiferromagnetic", "net spin moment": 0.0, "spin moment of Ti": 0.76, "spin moment of Mn": 3.67}, "volume_above_measured_percent": 16.3, "vCPU_hours": 57, "longest_run": "Our DFT code, r²SCANh relaxation (24 atoms, 54 k-points, spin-polarised, 6 steps): 40 min on 32 vCPUs (AMD EPYC)"}]}, "without_a_value": [{"methods": ["PBE+U in our DFT code"], "why": "Our set-up doesn't run it: PBE+U's Hubbard U and elements' energies were fitted to oxides, and don't hold in an alloy."}, {"methods": ["revTPSS in VASP", "OFR2 in VASP"], "why": "It gave no result. The electrons did not reach self-consistency."}, {"methods": ["r²SCAN-L in VASP"], "why": "Our set-up doesn't run it."}], "notes_on_the_results": {"notes_on_several_methods": [{"methods": ["LAK", "B3LYP", "HSE06+D3", "HSEsol", "r²SCAN0", "r²SCANh"], "note": "Its relaxed structure has space group Cmcm."}]}}